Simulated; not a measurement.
{"material": "amorphous Al₅₃La₂₄Zr₁₇Si₆ oxide", "family": "amorphous high-κ oxides", "design": {"base": "Al", "second": "La", "second_percent": 24, "third": "Si", "third_percent": 6, "fourth": "Zr", "fourth_percent": 17, "nitrogen": 0}, "nominal_atomic_percent": {"Al": 20.27, "La": 9.18, "O": 61.76, "Si": 2.29, "Zr": 6.5}, "method": "The learned potential PET-MAD-S 1.6 cooled 6 melts of about 100 atoms (starting temperature 3400 to 3900 K) at 74 to 85 K/ps, with its pressure corrected to DFT's, to 45% of their starting temperature, and then to 300 K in a few ps. r²SCAN+rVV10 then relaxed each glass's atoms and volume at 0 K. Springs kept the hot anions from pairing. So fast a quench leaves more disorder than a real glass has, and the composition may really crystallise or unmix. VASP then calculated the cells in r²SCAN+rVV10 at one k-point, without spin. A cell counts as relaxed if no force is over 0.15 eV/Å. A learned potential proposes how the ions follow a strain or a field, and directions in which it slides are pinned. That can leave one cell's modulus a fifth too high. The moduli are Voigt's averages, an upper bound. Neighbours are counted within 1.32 times the cation's usual distance to its three nearest anions, and their means are over the cations. The mean bond length averages each kind of bond's median. The formation energy is from the elements' crystals and molecules, whose runs had their own cutoff and k-meshes, with no correction. The electrons' responses are plain r²SCAN's. The spectrum is of independent electrons on a finer mesh, with the empty bands raised by HSE06's shift. Tauc's line is fitted where α is 30,000 to 200,000 per cm, and no gap is given where it ends well below the cells' lowest transitions. The index is at 633 nm, from ε∞ in a finite field, with that spectrum's dispersion.", "check_against_measurements": {"summary": "Against measurements on dense films and bulk glasses of oxides and oxynitrides, this method's mean error, and its root-mean-square error in a change, were: density 1% low and 5% (45 cases); Young's modulus 18% low and 21% (29 cases); index 1% high and 3% (34 cases); dielectric constant κ 3% low and 37% (76 cases); Tauc gap 13% low and 23% (31 cases, and 1 with no value). Over amorphous materials of all sorts, they were 1% high and 2% for 50 bond lengths, and 1% high and 13% for 53 coordination numbers. No formation energy or thermal conductivity was compared.", "properties": {"density": {"bar": "met", "least_change_taken_as_resolved": "12%"}, "Young's modulus": {"bar": "missed, with an error in a change of 21% (23% among films), against a bar of 11% and 64% for predicting no change", "least_change_taken_as_resolved": "26%"}, "refractive index": {"bar": "missed, with an error in a change of 4.1% among films, against a bar of 3.5% and 19% for predicting no change", "least_change_taken_as_resolved": "7%"}, "dielectric constant κ": {"bar": "missed, with an error in a change of 37% (45% among films), against a bar of 15% and 90% for predicting no change", "least_change_taken_as_resolved": "57%"}, "Tauc gap": {"bar": "missed, with an error in a change of 23%, against a bar of 9% and 39% for predicting no change", "least_change_taken_as_resolved": "26%"}, "mean bond length": {"bar": "missed, with an error in a change of 2.7% among films, against a bar of 2% and 22% for predicting no change", "least_change_taken_as_resolved": "4%"}, "mean coordination number": {"bar": "missed, with an error in a change of 13% (15% among films), against a bar of 10% and 69% for predicting no change", "least_change_taken_as_resolved": "17%"}}}, "density_g_per_cm3": {"mean": 4.486, "standard_error": 0.061, "cells": 6}, "youngs_modulus_gpa": {"mean": 114.707, "standard_error": 7.471, "cells": 6}, "refractive_index": {"mean": 1.876, "standard_error": 0.009, "cells": 4}, "static_dielectric_constant": {"mean": 15.127, "standard_error": 0.323, "cells": 4}, "tauc_gap_ev": {"mean": 5.587, "standard_error": 0.037, "cells": 4}, "mean_coordination": {"mean": 5.384, "standard_error": 0.072, "cells": 6}, "mean_bond_length_angstrom": {"mean": 2.092, "standard_error": 0.004, "cells": 6}, "formation_energy_ev_per_atom": {"mean": -3.436, "standard_error": 0.005, "cells": 6}, "reuss_lower_bound_on_youngs_modulus_gpa": 104.949, "neighbours": {"Al": {"O": {"number": 4.314, "median_distance_angstrom": 1.781}}, "La": {"O": {"number": 7.509, "median_distance_angstrom": 2.527}}, "O": {"Al": {"number": 1.411, "median_distance_angstrom": 1.781}, "La": {"number": 1.116, "median_distance_angstrom": 2.527}, "Si": {"number": 0.154, "median_distance_angstrom": 1.633}, "Zr": {"number": 0.651, "median_distance_angstrom": 2.126}}, "Si": {"O": {"number": 4.071, "median_distance_angstrom": 1.633}}, "Zr": {"O": {"number": 6.179, "median_distance_angstrom": 2.126}}}, "spectrum": {"note": "Near and below the gap it includes the defect states that so fast a quench leaves.", "photon_energy_ev": [4.6, 5.1, 5.6, 6.1, 6.6, 7.1, 7.6, 8.1, 8.6], "epsilon_2": [0.0, 0.0, 0.034, 0.276, 0.935, 1.974, 2.661, 2.997, 3.231]}, "notes_on_the_results": {"remarks": ["HSE06's highest filled and lowest empty levels at Γ, which may be a defect's, lie 5.27, 5.67, 5.51, 5.26 eV apart in the cells. It puts the six levels on each side of the gap 1.24 eV further apart, on average, than r²SCAN does.", "Tauc's line is fitted to the cells' mean r²SCAN spectrum of independent electrons, raised by that much, where α is 30,000 to 200,000 cm⁻¹. α first reaches 10,000 cm⁻¹ at 5.85 eV and 100,000 cm⁻¹ at 6.50 eV.", "The cells' own indices are 1.885, 1.896, 1.857, 1.865, and those cells' mean density is 4.542 g/cm³."]}, "run_times": ["melt and quench on the learned potential PET-MAD-S 1.6 (with VASP's single points, to correct its pressure), 6 runs (97 to 102 atoms): 4,045 to 5,597 s each on 4 vCPUs (AMD EPYC).", "r²SCAN+rVV10 relaxation in VASP, 6 runs (97 to 102 atoms): 244 to 620 s each on 16 vCPUs (AMD EPYC, Intel Xeon).", "r²SCAN response to a field in VASP, 4 runs (97 to 102 atoms): 1,437 to 2,165 s each on 16 vCPUs (AMD EPYC, Intel Xeon).", "r²SCAN+rVV10 force constants in VASP, 4 runs (97 to 102 atoms): 767 to 1,115 s each on 16 vCPUs (AMD EPYC).", "r²SCAN+rVV10 elastic constants in VASP, 6 runs (97 to 102 atoms): 707 to 2,250 s each on 16 vCPUs (AMD EPYC, Intel Xeon).", "HSE06 levels in VASP, 4 runs (97 to 102 atoms): 121 to 238 s each on 16 vCPUs (AMD EPYC).", "r²SCAN optical spectrum in VASP, 4 runs (97 to 102 atoms): 516 to 1,656 s each on 16 vCPUs (AMD EPYC, Intel Xeon)."]}